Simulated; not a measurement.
{"material": "amorphous Ge₂₉As₂₂Sb₁₉Te₃₀", "nominal_atomic_percent": {"As": 22.0, "Ge": 29.0, "Sb": 19.0, "Te": 30.0}, "how_its_cells_were_made": "A learned potential (a NEP) cooled 6 melts of about 99 atoms (starting temperature 1200 K) at 0.7 K/ps, under 0.3 GPa, and another, PET-MAD, annealed them. VASP, in r²SCAN+rVV10 without spin, then relaxed each glass's atoms and volume at 0 K. The melts were cooled under a load, which was chosen to bring six trial glasses near their measured densities. So fast a quench leaves more disorder than a real glass has, and the composition may really crystallise or unmix.", "cell": "Number 4 of 6. One cell's values scatter about the glass's.", "atoms_in_the_cell": {"As": 22, "Ge": 29, "Sb": 18, "Te": 30}, "structure": {"method": "A learned potential's quench, last relaxed in r²SCAN+rVV10 by our DFT code.", "cubic_cell_side_angstrom": 14.3, "positions_angstrom": {"As": [[5.24, 9.24, 1.74], [1.18, 12.59, 7.41], [11.6, 11.84, 8.42], [3.47, 7.52, 1.68], [6.46, 6.72, 4.67], [10.99, 13.9, 9.64], [9.71, 0.79, 3.3], [0.84, 10.13, 1.68], [10.4, 7.56, 4.94], [6.59, 8.73, 10.62], [3.73, 11.96, 14.08], [12.12, 5.93, 2.21], [3.62, 1.79, 10.31], [1.26, 8.03, 2.82], [6.58, 8.17, 8.25], [6.41, 2.87, 4.71], [10.59, 6.72, 8.54], [3.9, 1.62, 7.89], [9.33, 9.59, 5.77], [0.81, 6.85, 13.38], [12.33, 8.0, 6.37], [8.79, 5.31, 9.46]], "Ge": [[11.14, 8.18, 2.68], [10.27, 3.94, 10.86], [3.44, 13.48, 7.65], [10.29, 1.68, 7.28], [6.55, 0.96, 6.36], [13.46, 6.27, 11.59], [0.05, 0.46, 7.81], [10.91, 4.4, 0.65], [1.33, 4.23, 1.89], [11.19, 12.3, 5.86], [0.12, 6.33, 1.39], [0.75, 9.29, 13.63], [5.41, 0.13, 10.81], [12.75, 10.13, 2.57], [11.45, 5.19, 12.63], [8.71, 2.91, 3.91], [9.47, 10.8, 9.1], [5.48, 10.23, 7.07], [13.0, 10.37, 10.37], [9.04, 8.61, 8.04], [7.99, 0.05, 10.12], [11.87, 7.92, 10.36], [8.99, 11.11, 0.7], [4.1, 7.02, 4.02], [3.09, 11.35, 4.3], [4.46, 11.54, 2.16], [13.21, 0.7, 10.02], [7.98, 6.77, 11.25], [12.49, 4.31, 4.25]], "Sb": [[5.02, 3.89, 1.3], [14.27, 2.15, 2.98], [5.17, 3.91, 10.4], [6.11, 5.71, 7.2], [4.45, 8.16, 12.17], [7.79, 0.46, 1.4], [6.25, 3.18, 13.01], [0.89, 12.96, 4.76], [5.37, 1.42, 2.71], [1.52, 2.57, 7.11], [6.81, 9.39, 4.82], [10.57, 13.32, 12.26], [2.72, 3.89, 13.91], [1.89, 1.2, 13.18], [5.8, 10.31, 13.64], [3.06, 5.89, 10.43], [2.38, 10.29, 11.66], [13.2, 12.82, 13.42]], "Te": [[13.88, 5.98, 5.8], [0.88, 8.88, 9.7], [0.43, 12.74, 11.05], [3.32, 5.99, 7.57], [7.73, 2.18, 8.48], [8.53, 4.44, 1.81], [8.82, 8.57, 1.62], [4.92, 12.82, 5.56], [11.96, 2.05, 1.07], [11.23, 12.2, 2.02], [8.76, 13.83, 5.45], [10.12, 4.08, 5.78], [9.19, 10.92, 11.7], [12.6, 9.98, 13.24], [4.28, 12.26, 9.81], [13.27, 1.78, 12.6], [13.39, 10.24, 5.17], [4.98, 14.24, 13.46], [1.3, 0.08, 1.41], [9.12, 2.04, 12.13], [10.22, 7.56, 12.44], [7.56, 12.18, 8.06], [0.59, 4.54, 10.16], [3.1, 8.94, 5.68], [12.6, 0.44, 5.82], [12.0, 3.19, 9.02], [2.3, 1.24, 4.73], [2.87, 4.65, 4.04], [7.16, 12.21, 2.52], [6.99, 5.85, 13.45]]}}, "density": {"method": "The volume that VASP's r²SCAN+rVV10 gave after the learned potential's quench.", "known_error": "It was about 4% under the measured density in 32 chalcogenide glasses and films.", "g_per_cm3": 5.55}, "thermal_conductivity": {"method": "Calculated by the harmonic theory of Allen and Feldman, in r²SCAN+rVV10 without spin, by our plane-wave PAW DFT code. That relaxed the cell's atoms again at its volume, to 0.003 eV/Å, and found its force constants by perturbation theory, at 300 eV and Γ. They were interpolated to 4×4×4 wavevectors. The long-ranged forces of the Born charges are left out in this cell, where the filled and empty levels at that k-point, which may be a defect's, lie within 0.5 eV, and the levels there are smeared by 0.05 eV. A mode's diffusivity sums its couplings to the others by the heat flux, and we gave that sum's delta function a Gaussian's standard deviation of 0.36 meV, which is four spacings of the lower half of the modes. The modes have Bose–Einstein statistics, and the structure is frozen at every temperature. Anharmonicity, the long free paths of sound waves, any electrons' heat and a film's interfaces are left out.", "known_error": "It usually reads low, and it failed its check on changes. For about 35 chalcogenide glasses and films at room temperature, it gave a median of about 0.75 of the measured value, and 0.6 to 1.15 for eight in ten. Most bulk selenides read about 0.7, as did Ge₂Sb₂Te₅, the best-measured film, while one laboratory's films and two Te-rich glasses mostly read high. It followed the changes among bulk Ge–Ga–Se glasses, but among like tellurides it did worse than assuming none. Other temperatures are unchecked, and many such glasses soften or crystallise below 600 K.", "at_300_k_w_per_m_k": 0.167, "along_x_y_and_z_at_300_k_w_per_m_k": [0.165, 0.166, 0.171], "by_temperature_w_per_m_k": {"100 K": 0.154, "150 K": 0.162, "200 K": 0.165, "250 K": 0.167, "300 K": 0.167, "400 K": 0.168, "500 K": 0.169, "600 K": 0.169}}, "run_times": ["r²SCAN+rVV10 relaxation, perturbation theory and Allen–Feldman sums in our DFT code (99 atoms): 904 s on 16 vCPUs (AMD EPYC)."]}